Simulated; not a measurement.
{"formula": "ReTeS", "space_group": "F-43m", "property": "Pockels effect", "method": {"name": "r²SCAN perturbation theory for χ⁽²⁾, the Raman tensors, the Born charges and the vibrations at Γ, in a clamped cell at 0 K and at low optical frequency", "program": "The DFT code, with our own scripts for combining those by Veithen, Gonze and Ghosez's formula", "known_error": "The error of these figures isn't known, since our tests against measurement counted no such run."}, "notes": ["A direction in square brackets is a lattice vector's.", "If spin–orbit coupling, which this response leaves out, makes the real gap narrower than r²SCAN's is without it, the electrons' response is probably larger, and if it closes or inverts the gap these values don't hold.", "The remaining notes are on the crystal's structure and ground state.", "With spin–orbit coupling a gap in r²SCAN is usually too narrow, so it needn't be nearer the real one than the gap without."], "caution": "Some of these results are doubtful; see the notes after them.", "structure": {"cell": {"a": 10.136}, "sites": [["Re", "16e", 0.0973, 0.0973, 0.0973], ["Te", "16e", 0.3723, 0.3723, 0.3723], ["S", "16e", 0.8716, 0.8716, 0.8716]], "relaxed_in": "r²SCAN", "starting_structure": "a measured one from the Crystallography Open Database"}, "values": {"largest_r_pm_per_V": null, "largest_n3r_pm_per_V": null, "largest_n3r_over_the_permittivity_along_the_field_pm_per_V": null}, "ground_state": {"method": "r²SCAN", "program": "dft", "energy_above_hull_meV_per_atom": 0, "magnetic_order": "none"}, "notes_on_the_results": {"notes": ["This run failed a check, so its figures are only in these notes, as calculated, and aren't given as values. In r²SCAN the gap is only 0.24 eV, under our limit of 0.3 eV, below which a response of third order may be far off.", "The electrons' response keeps r²SCAN's own gap, which is about 0.2 eV on its k-mesh, though a mesh can miss the band edges. The cell is clamped, as above its acoustic resonances, so the part that a piezoelectric strain adds is left out.", "r in pm/V, with its electrons' and its ions' parts in brackets, and x, y and z along a, b and c: r₄₁ = +2.78 (+3.08, −0.31), and symmetry gives the rest.", "The largest coefficient for any polarisation of the light and direction of the field is 3.21 pm/V, for light polarised along [111] and a field along [111]. The clamped permittivity along that field is 16.0.", "Of that coefficient, taken as positive, the electrons give +3.56 pm/V and the ions −0.35. The ions' largest parts come from the vibrations at 126 cm⁻¹ (−0.13 pm/V, with its kinetic energy 87% on Te and 11% on Re), 317 cm⁻¹ (−0.12 pm/V, with 92% on S) and 160 cm⁻¹ (−0.09 pm/V, with 63% on Te and 31% on Re).", "The electrons' refractive index n at low frequency is 3.912. A field E changes the refractive index n by −n³rE/2.", "The product n³r reaches 192 pm/V, for about the same light and field as r.", "The ratio of n³r to the clamped permittivity along the field reaches 12.0 pm/V, for about the same light and field as r.", "The remaining notes are on the crystal's structure and ground state.", "In r²SCAN, a gap as narrow as this crystal's is often half the real one, or less."]}, "run_times": {"this_property": ["r²SCAN DFPT Raman tensors and χ⁽²⁾ with their ground state (12 atoms, 4×4×4 k-mesh, 6×6×6 k-mesh for the density and further k-points of its own for the field's response): 3.5 min on 16 vCPUs (Intel Xeon).", "r²SCAN DFPT Γ-point phonons, permittivity and Born charges with their ground state (12 atoms, 6×6×6 k-mesh, further k-points of its own for the field's response): 97 s on 16 vCPUs (Intel Xeon).", "Together these used 82 vCPU-minutes."]}}